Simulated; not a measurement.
{"formula": "SrZrO3", "space_group": "Pm-3m", "property": "band gap under pressure", "method": {"name": "r²SCAN, from cells of slightly less and more volume with the shape and atoms relaxed, at 0 K", "program": "dft", "known_error": "In our tests of r²SCAN on nine mostly stiff crystals without moments, the gap's dE/d ln V was on average 1.0 eV from the measured one and its dE/dP 7 meV per GPa, though a soft crystal's error per GPa can be many times that."}, "notes": ["The remaining notes are on the crystal's structure and ground state.", "The gap in r²SCAN is typically 20 to 30% too narrow, by our tests."], "values": {"gap_slope_with_pressure_meV_per_GPa": 15.3, "gap_slope_with_log_volume_eV": -2.54, "least_direct_gap_slope_with_log_volume_eV": -1.15, "hydrostatic_bulk_modulus_GPa": 166}, "measured": ["Measured on SrZrO3 (Pnma): bulk modulus 157 GPa (powder, quoted from McKnight et al. and Knight and Bull)."], "structure": {"cell": {"a": 4.147}, "sites": [["Sr", "1a", 0, 0, 0], ["Zr", "1b", 0.5, 0.5, 0.5], ["O", "3c", 0, 0.5, 0.5]], "relaxed_in": "r²SCAN", "starting_structure": "a calculated one from the Materials Project"}, "ground_state": {"method": "r²SCAN", "program": "dft", "energy_above_hull_meV_per_atom": 51, "band_gap_eV": 3.9, "magnetic_order": "none"}, "notes_on_the_results": {"notes": ["With 2% less and more volume (steps of 0.02 in ln V), and the shape and atoms relaxed, the pressure changes by +3.47 and −3.19 GPa, which is a bulk modulus of 166 GPa.", "The r²SCAN gap changes by +50 meV when squeezed and by −52 meV when stretched, so dE/d ln V is −2.54 eV and dE/dP is 15.3 meV per GPa.", "The least direct gap changes by +20 meV when squeezed and by −26 meV when stretched, so its dE/d ln V is −1.15 eV and its dE/dP is 6.9 meV per GPa.", "The remaining notes are on the crystal's structure and ground state.", "The crystal lies 51 meV per atom above another structure of this formula, a measured one (COD 1528398) in space group Pnma."]}, "run_times": {"this_property": ["r²SCAN relaxation in a fixed cell, 3 runs (5 atoms, 9×9×9 k-mesh, 1 step): 2 to 3 s each on 4 vCPUs (AMD EPYC), summing to 7 s.", "r²SCAN single point with band energies, 3 runs (5 atoms, 128 k-points, bands at 20 k-points): 1 to 2 s each on 4 vCPUs, summing to 5 s.", "Together these used 48 vCPU-seconds."]}}